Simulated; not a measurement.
{"material": "amorphous In₆₆Sn₁₇Zn₁₇ oxide", "family": "amorphous oxide semiconductors", "design": {"base": "In", "second": "Zn", "second_percent": 17, "third": "Sn", "third_percent": 17, "fourth": null, "fourth_percent": 0}, "nominal_atomic_percent": {"In": 26.4, "O": 60.0, "Sn": 6.8, "Zn": 6.8}, "method": "One cell of this glass, which learned potentials quenched from the melt and DFT then relaxed. One cell's values scatter about the glass's. Springs kept the hot anions from pairing. So fast a quench leaves more disorder than a real glass has, and the composition may really crystallise or unmix. VASP then calculated the cells in r²SCAN+rVV10 at one k-point, without spin. A cell counts as relaxed if no force is over 0.15 eV/Å. A learned potential proposes how the ions follow a strain or a field, and directions in which it slides are pinned. That can leave one cell's modulus a fifth too high. The moduli are Voigt's averages, an upper bound. Neighbours are counted within 1.32 times the cation's usual distance to its three nearest anions, and their means are over the cations. The mean bond length averages each kind of bond's median. The formation energy is from the elements' crystals and molecules, whose runs had their own cutoff and k-meshes, with no correction. The electrons' responses are plain r²SCAN's. The spectrum is of independent electrons on a finer mesh, with the empty bands raised by HSE06's shift. Tauc's line is fitted where α is 30,000 to 200,000 per cm, and no gap is given where it ends well below the cells' lowest transitions. The index is at 633 nm, from ε∞ in a finite field, with that spectrum's dispersion.", "check_against_measurements": {"summary": "Against measurements on dense films and bulk glasses of oxides and oxynitrides, this method's mean error, and its root-mean-square error in a change, were: density 1% low and 5% (45 cases); Young's modulus 18% low and 21% (29 cases); index 1% high and 3% (34 cases); dielectric constant κ 3% low and 37% (76 cases); Tauc gap 13% low and 23% (31 cases, and 1 with no value). Over amorphous materials of all sorts, they were 1% high and 2% for 50 bond lengths, and 1% high and 13% for 53 coordination numbers. No formation energy or thermal conductivity was compared.", "properties": {"density": {"bar": "met", "least_change_taken_as_resolved": "12%"}, "Young's modulus": {"bar": "missed, with an error in a change of 21% (23% among films), against a bar of 11% and 64% for predicting no change", "least_change_taken_as_resolved": "26%"}, "refractive index": {"bar": "missed, with an error in a change of 4.1% among films, against a bar of 3.5% and 19% for predicting no change", "least_change_taken_as_resolved": "7%"}, "dielectric constant κ": {"bar": "missed, with an error in a change of 37% (45% among films), against a bar of 15% and 90% for predicting no change", "least_change_taken_as_resolved": "57%"}, "mean bond length": {"bar": "missed, with an error in a change of 2.7% among films, against a bar of 2% and 22% for predicting no change", "least_change_taken_as_resolved": "4%"}, "mean coordination number": {"bar": "missed, with an error in a change of 13% (15% among films), against a bar of 10% and 69% for predicting no change", "least_change_taken_as_resolved": "17%"}}}, "atoms_in_the_cell": {"In": 26, "O": 59, "Sn": 7, "Zn": 6}, "density_g_per_cm3": 6.673, "youngs_modulus_gpa": 123.025, "mean_coordination": 5.538, "mean_bond_length_angstrom": 2.132, "formation_energy_ev_per_atom": -1.768, "bulk_modulus_gpa": 116.216, "shear_modulus_gpa": 46.475, "failures": [], "structure_from_the_learned_potential": {"cubic_cell_side_angstrom": 10.868, "positions_angstrom": {"In": [[0.723, 0.94, 5.582], [3.045, 6.074, 3.557], [2.879, 0.571, 2.872], [8.702, 9.646, 0.238], [8.679, 1.847, 8.159], [1.411, 6.313, 7.218], [6.049, 3.651, 7.266], [2.487, 3.531, 0.837], [0.305, 4.196, 3.742], [6.834, 1.99, 10.769], [8.575, 4.555, 10.071], [6.346, 6.844, 9.374], [0.107, 6.548, 1.324], [9.596, 7.31, 8.784], [7.105, 9.796, 8.312], [8.65, 9.813, 5.511], [0.894, 2.91, 8.714], [2.755, 9.077, 5.191], [5.47, 8.311, 3.22], [1.511, 9.805, 0.235], [8.499, 7.575, 2.996], [8.915, 4.843, 6.698], [5.472, 2.48, 2.811], [5.086, 9.952, 0.383], [5.41, 0.422, 5.471], [5.012, 6.453, 6.517]], "O": [[3.864, 10.273, 6.773], [9.899, 2.744, 2.84], [1.888, 4.733, 8.389], [9.606, 0.75, 4.946], [4.446, 4.373, 6.061], [7.868, 8.369, 9.685], [9.855, 3.723, 5.255], [1.928, 4.985, 5.163], [6.745, 6.466, 2.919], [1.518, 2.436, 4.272], [6.67, 9.063, 1.409], [3.125, 7.52, 7.12], [1.569, 5.011, 2.16], [0.683, 7.915, 8.551], [3.275, 10.084, 1.255], [4.473, 8.031, 10.077], [7.805, 2.74, 6.439], [5.054, 1.813, 7.166], [9.764, 8.37, 1.544], [2.186, 2.016, 6.917], [1.745, 7.586, 4.152], [10.038, 5.971, 10.457], [5.167, 5.375, 8.386], [1.542, 10.477, 4.048], [4.377, 10.02, 3.988], [1.57, 7.782, 0.619], [9.226, 9.257, 7.519], [10.677, 1.091, 7.864], [7.098, 3.148, 9.045], [4.637, 4.645, 3.199], [7.118, 10.76, 6.544], [3.532, 2.184, 1.862], [9.905, 8.768, 4.247], [0.755, 0.354, 1.657], [8.813, 2.679, 0.123], [7.195, 3.574, 3.54], [5.026, 10.561, 9.192], [6.984, 5.832, 0.15], [3.748, 5.099, 0.14], [5.916, 3.488, 1.018], [4.304, 7.026, 1.941], [4.427, 7.308, 4.754], [5.968, 0.79, 1.32], [2.343, 10.271, 9.028], [0.707, 2.781, 0.021], [10.08, 6.083, 3.226], [10.564, 10.107, 10.1], [7.296, 9.046, 4.027], [8.119, 5.908, 8.41], [7.875, 0.414, 9.598], [5.773, 8.155, 7.713], [10.323, 6.439, 6.505], [9.808, 3.682, 8.373], [8.949, 0.221, 1.729], [4.187, 1.854, 4.46], [6.887, 1.072, 4.01], [1.078, 9.887, 6.411], [6.899, 5.43, 6.077], [3.092, 2.525, 9.473]], "Sn": [[8.497, 2.392, 4.449], [10.217, 1.751, 1.18], [5.548, 5.39, 1.471], [3.575, 1.033, 8.208], [0.242, 9.907, 8.174], [3.913, 8.928, 8.341], [3.001, 3.216, 5.408]], "Zn": [[3.209, 6.993, 0.311], [10.744, 9.964, 2.962], [10.866, 7.174, 4.765], [7.227, 10.652, 2.617], [3.651, 4.471, 9.119], [6.369, 5.091, 4.287]]}}, "structure_relaxed_by_dft": {"cubic_cell_side_angstrom": 10.864, "positions_angstrom": {"In": [[0.72, 0.941, 5.569], [3.044, 6.067, 3.553], [2.87, 0.562, 2.859], [8.705, 9.645, 0.244], [8.657, 1.823, 8.119], [1.416, 6.299, 7.214], [6.047, 3.662, 7.261], [2.489, 3.524, 0.824], [0.312, 4.2, 3.748], [6.813, 1.984, 10.75], [8.58, 4.537, 10.073], [6.35, 6.836, 9.364], [0.114, 6.543, 1.328], [9.592, 7.306, 8.778], [7.101, 9.795, 8.32], [8.638, 9.819, 5.514], [0.879, 2.906, 8.709], [2.743, 9.077, 5.174], [5.461, 8.308, 3.224], [1.512, 9.795, 0.23], [8.491, 7.581, 2.992], [8.912, 4.838, 6.697], [5.466, 2.476, 2.814], [5.097, 9.934, 0.387], [5.415, 0.431, 5.479], [5.0, 6.454, 6.508]], "O": [[3.871, 10.279, 6.767], [9.911, 2.736, 2.852], [1.88, 4.726, 8.399], [9.598, 0.755, 4.956], [4.444, 4.381, 6.057], [7.864, 8.363, 9.687], [9.866, 3.715, 5.264], [1.928, 4.989, 5.177], [6.745, 6.462, 2.914], [1.52, 2.443, 4.275], [6.693, 9.059, 1.418], [3.122, 7.52, 7.117], [1.574, 5.008, 2.161], [0.685, 7.908, 8.535], [3.279, 10.071, 1.249], [4.482, 8.03, 10.067], [7.791, 2.754, 6.417], [5.042, 1.831, 7.17], [9.783, 8.382, 1.558], [2.183, 2.02, 6.927], [1.734, 7.584, 4.127], [10.022, 5.978, 10.463], [5.162, 5.378, 8.38], [1.521, 10.473, 4.033], [4.372, 10.023, 3.981], [1.565, 7.77, 0.591], [9.224, 9.249, 7.512], [10.666, 1.083, 7.854], [7.095, 3.136, 9.03], [4.639, 4.636, 3.201], [7.136, 10.806, 6.574], [3.524, 2.187, 1.872], [9.886, 8.764, 4.254], [0.775, 0.37, 1.634], [8.792, 2.673, 0.151], [7.203, 3.574, 3.525], [5.035, 10.568, 9.194], [6.981, 5.816, 0.145], [3.753, 5.095, 0.144], [5.907, 3.477, 1.014], [4.305, 7.025, 1.938], [4.407, 7.31, 4.748], [5.964, 0.783, 1.321], [2.349, 10.271, 9.024], [0.696, 2.794, 0.016], [10.066, 6.071, 3.222], [10.558, 10.089, 10.092], [7.275, 9.039, 4.054], [8.118, 5.894, 8.409], [7.878, 0.41, 9.609], [5.776, 8.161, 7.697], [10.322, 6.429, 6.504], [9.795, 3.662, 8.367], [8.973, 0.206, 1.763], [4.186, 1.854, 4.47], [6.887, 1.073, 4.02], [1.091, 9.89, 6.406], [6.898, 5.45, 6.071], [3.098, 2.525, 9.488]], "Sn": [[8.501, 2.397, 4.443], [10.217, 1.754, 1.183], [5.547, 5.381, 1.466], [3.579, 1.036, 8.217], [0.245, 9.9, 8.162], [3.916, 8.929, 8.33], [3.001, 3.213, 5.419]], "Zn": [[3.213, 6.991, 0.304], [10.718, 9.959, 2.94], [10.854, 7.173, 4.764], [7.226, 10.656, 2.623], [3.654, 4.472, 9.118], [6.378, 5.088, 4.283]]}}, "run_times": ["melt and quench on the learned potential PET-MAD-S 1.6 (with VASP's single points, to correct its pressure), 6 runs (97 to 100 atoms): 3,365 to 5,540 s each on 16 vCPUs (AMD EPYC).", "r²SCAN+rVV10 relaxation in VASP, 6 runs (97 to 100 atoms): 786 to 24,930 s each on 16 vCPUs (AMD EPYC, Intel Xeon).", "r²SCAN response to a field in VASP, 4 runs (97 to 100 atoms): 4,188 to 4,542 s each on 16 vCPUs (AMD EPYC).", "r²SCAN+rVV10 force constants in VASP, 4 runs (97 to 100 atoms): 2,177 to 2,695 s each on 16 vCPUs (AMD EPYC).", "r²SCAN+rVV10 elastic constants in VASP, 6 runs (97 to 100 atoms): 2,949 to 5,366 s each on 16 vCPUs (AMD EPYC).", "HSE06 levels in VASP, 4 runs (97 to 100 atoms): 294 to 684 s each on 16 vCPUs (AMD EPYC).", "r²SCAN optical spectrum in VASP, 4 runs (97 to 100 atoms): 2,697 to 3,093 s each on 16 vCPUs (AMD EPYC)."]}